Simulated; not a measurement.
{"formula": "RbF", "space_group": "Fm-3m", "property": "an insulator's onset of absorption, refractive index and limiting solar efficiency", "method": {"name": "an absorption spectrum, starting from the crystal as relaxed in r²SCAN", "program": "dft", "settings": {"gap": "own", "wavelength": 589, "thickness": 500}, "run_in": "r²SCAN", "by_quantity": ["optical gap: r²SCAN with independent particles and r²SCAN's gap, where absorption reaches 1 per μm; by direct transitions alone, 0.12 eV above the indirect gap", "birefringence: r²SCAN with independent particles and r²SCAN's gap, at 589 nm; in size", "birefringence: r²SCAN with independent particles and r²SCAN's gap, at long wavelengths; in size", "electronic permittivity: r²SCAN with independent particles and r²SCAN's gap", "refractive index: r²SCAN with independent particles and r²SCAN's gap, at 589 nm", "refractive index: r²SCAN with independent particles and r²SCAN's gap, at long wavelengths"], "in_general": "Direct transitions are summed as independent particles, usually on r²SCAN's bands, and all are moved by one shift, to the chosen method's least direct gap. Excitons, local fields, phonons and spin–orbit coupling are left out. Abbe numbers are typically a quarter too high, and absorption near the edge is often only half the measured. The DFT code gives the shifted dielectric function and the gap's transitions, from few k-points, since it interpolates by k·p theory. Our own scripts work out the absorption, indices, Kane energy and a film's limiting efficiency under NREL's ASTM G173 spectrum."}, "structure": {"cell": {"a": 5.636}, "sites": [["Rb", "4a", 0, 0, 0], ["F", "4b", 0.5, 0.5, 0.5]], "relaxed_in": "r²SCAN", "starting_structure": "a measured one from the Crystallography Open Database"}, "values": {"photon_energy_at_which_absorption_reaches_1_per_μm_in_eV": "6.49 (by direct transitions alone, 0.12 eV above the indirect gap)", "height_of_the_onset_of_absorption_above_the_band_gap_in_eV": 0.12, "Kane_energy_of_the_transition_across_the_least_direct_gap_in_eV": 4.53, "spread_of_the_onset_of_absorption_between_polarisations_in_eV": 0, "absorption_coefficient_at_589_nm_in_per_μm": 0, "limiting_solar_efficiency_of_a_film_500_nm_thick_in_%": 0, "refractive_index_at_589_nm": 1.47, "refractive_index_at_589_nm_if_that_lies_below_the_direct_gap": 1.47, "long-wave_refractive_index_by_independent_particles": 1.46, "electronic_permittivity_by_independent_particles": 2.14, "birefringence_at_589_nm": 0, "birefringence_at_589_nm_if_that_lies_below_the_direct_gap": 0, "long-wave_birefringence_by_independent_particles": 0, "Abbe_number": 73.2}, "notes_on_the_results": {"notes": ["Optical spectrum by independent particles, in the DFT code with r²SCAN, without excitons, local fields, phonons or spin–orbit coupling. The least direct gap is the same as in r²SCAN, 6.47 eV. The band gap in r²SCAN is 6.37 eV, and without phonons nothing is absorbed between the two.", "The transition across r²SCAN's least direct gap, at Γ, is allowed: its Kane energy 2|p|²/m is 4.53 eV, as a mean over polarisations. That is summed over the 3 transitions within about 0.03 eV of the lowest.", "Averaged over polarisations, absorption reaches 1 per μm (10⁴ cm⁻¹) at 6.49 eV, which is 0.12 eV above the band gap of 6.37 eV, and 10 per μm at 7.78 eV. At 589 nm (2.10 eV) there is none.", "Up to 13 eV, the mean ε₂ has peaks of 1.3 at 10.3 eV and 1.6 at 12.0 eV.", "With the ions held, the mean permittivity is 2.14 in the static limit, for a long-wave index of 1.46. At 589 nm the refractive index is 1.47. The index rises by 0.0065 from 656 to 486 nm, for an Abbe number of 73.2.", "So wide a gap takes little sunlight: a film 500 nm thick would have a limiting efficiency of 0.0%."]}, "run_times": {"this_calculation": ["r²SCAN single point with independent-particle optics, 2 runs (2 atoms, 7×7×7 k-mesh): 2 s (1 k-point for the optics, 7 empty bands) and 3 s (10 empty bands) on 4 vCPUs (Intel Xeon)."]}}